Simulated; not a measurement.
{"formula": "Sc2Rh3Ge5", "space_group": "Cmc2_1", "property": "electric field gradients and quadrupole couplings", "method": {"name": "r²SCAN", "program": "dft", "known_error": "In our tests on 74 crystals, 83 quadrupole couplings of various elements lay typically 10% from the measured ones, and within 25% four times in five, though small ones can be far off."}, "notes": ["The gradients are for atoms at rest. Vzz is the tensor's principal value of largest size. A coupling is the size of eQVzz/h, for the isotope's tabulated quadrupole moment Q (Stone, IAEA, INDC(NDS)-0833, 2021). A site's number counts its element's sites in the structure's order."], "caution": "Some of these results are doubtful; see the notes after them.", "values": {"sites": {"Sc1": {"Vzz_1e21_V_per_m2": -1.15, "asymmetry": 0.52, "Vzz_axis": "at 35° to its shortest bond (to Rh)", "isotope": "45Sc", "quadrupole_coupling_size_MHz": 6.12, "highest_NQR_line_MHz": 1.28}, "Sc2": {"Vzz_1e21_V_per_m2": 1.79, "asymmetry": 0.48, "Vzz_axis": "along c", "isotope": "45Sc", "quadrupole_coupling_size_MHz": 9.54, "highest_NQR_line_MHz": 2.0}, "Rh1": {"Vzz_1e21_V_per_m2": 5.8, "asymmetry": 0.22}, "Rh2": {"Vzz_1e21_V_per_m2": -1.84, "asymmetry": 0.55}, "Rh3": {"Vzz_1e21_V_per_m2": 3.26, "asymmetry": 0.3}, "Ge1": {"Vzz_1e21_V_per_m2": 14.2, "asymmetry": 0.34, "isotope": "73Ge", "quadrupole_coupling_size_MHz": 67.2, "highest_NQR_line_MHz": 11.1}, "Ge2": {"Vzz_1e21_V_per_m2": 3.37, "asymmetry": 0.33, "isotope": "73Ge", "quadrupole_coupling_size_MHz": 15.9, "highest_NQR_line_MHz": 2.63}, "Ge3": {"Vzz_1e21_V_per_m2": 9.21, "asymmetry": 0.35, "isotope": "73Ge", "quadrupole_coupling_size_MHz": 43.6, "highest_NQR_line_MHz": 7.2}, "Ge4": {"Vzz_1e21_V_per_m2": 6.7, "asymmetry": 0.84, "isotope": "73Ge", "quadrupole_coupling_size_MHz": 31.8, "highest_NQR_line_MHz": 4.98}, "Ge5": {"Vzz_1e21_V_per_m2": 2.99, "asymmetry": 0.85, "isotope": "73Ge", "quadrupole_coupling_size_MHz": 14.2, "highest_NQR_line_MHz": 2.22}}}, "structure": {"cell": {"a": 4.085, "b": 24.092, "c": 6.68}, "sites": [["Sc", "4a", 0, 0.0206, 0], ["Sc", "4a", 0, 0.3246, 0.0117], ["Rh", "4a", 0, 0.1058, 0.2666], ["Rh", "4a", 0, 0.2799, 0.5005], ["Rh", "4a", 0, 0.4462, 0.2174], ["Ge", "4a", 0, 0.101, 0.6352], ["Ge", "4a", 0, 0.2066, 0.2204], ["Ge", "4a", 0, 0.2084, 0.783], ["Ge", "4a", 0, 0.3849, 0.5247], ["Ge", "4a", 0, 0.4551, 0.8348]], "relaxed_in": "r²SCAN", "starting_structure": "a calculated one from the Alexandria database"}, "ground_state": {"method": "r²SCAN", "program": "dft", "energy_above_hull_meV_per_atom": 43, "magnetic_order": "none"}, "notes_on_the_results": {"notes": ["At Rh1, Rh2, Rh3, Ge1, Ge2, Ge3, Ge4 and Ge5, a coarser mesh of k-points may change the gradient by up to a quarter, or by 0.04 × 10²¹ V/m² where it is small.", "Where the asymmetry is near 1, Vzz's sign and axis say little.", "The remaining notes are on the crystal's structure and ground state.", "Learned potentials relaxed some other structures of this formula and put them higher, and DFT didn't calculate them, so one may still be lower."]}, "run_times": {"this_property": ["r²SCAN single point with electric field gradients, 2 runs (20 atoms): 47 s (336 k-points) and 55 s (560 k-points) on 16 vCPUs (Intel Xeon)."]}}